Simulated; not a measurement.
{"formula": "Sc3Co8Cu", "space_group": "R3m", "property": "orbital make-up of the electronic states", "method": {"name": "r²SCAN, with Löwdin's projections of the states", "program": "our DFT code", "known_error": "In our tests on 61 crystals, our DFT code and VASP agreed within 0.05 eV on a centre and 1 point on a share nine times in ten, but another choice of orbitals often changes a share by 10 to 60% of itself, and typically moves a centre by 0.1 eV, or by 0.3 for an early metal's d and 0.7 for a metal's p."}, "notes": ["Our DFT code projects the states on free atoms' orbitals, made orthogonal by Löwdin's method, and our own script averages over energy, so counts and shares are approximate.", "A shell's centre is the mean energy of the middle 80% of its filled states, over all its element's atoms, and its marks are the means around their 10% and 90% points. Its count includes its share of the bonds, so a formally empty shell has one too.", "Energies are from the Fermi level, and states are counted down to −12 eV, or −17 for Sc 3d. A shell may have gaps between its marks, so its centre is a mean and needn't be a level. Weight in a distant band can pull a mark far out, and the centre too.", "Densities of states are of both spins, and are converged to about 5%, except beside narrow peaks and in dips. Those at the Fermi level are averaged over about 0.1 eV, so beside a steep edge they take in its tail.", "The rest of the states lies in shells that aren't named, such as most elements' outer s, or in no orbital, as between the atoms. Most metals' empty p shells aren't projected on, so their neighbours' counts and shares take in part of that weight.", "The d shell of Sc is wide enough to take in part of the neighbours' states, so its weight in the filled states and at the Fermi level can be too high.", "The remaining notes are on the crystal's structure and ground state.", "r²SCAN puts the magnetic metals Cr, Fe and Co too low in energy beside many of their compounds, so one that has been made can seem unstable, most of all where that element is among its competing phases.", "r²SCAN can give a metal moments that are too large, or that the real one lacks, and can choose the wrong order."], "structure": {"cell": {"a": 4.834, "c": 23.534}, "sites": [["Sc", "3a", 0, 0, 0], ["Sc", "3a", 0, 0, 0.1296], ["Sc", "3a", 0, 0, 0.5117], ["Co", "3a", 0, 0, 0.3163], ["Co", "3a", 0, 0, 0.8171], ["Co", "9b", 0.1673, 0.8327, 0.399], ["Co", "9b", 0.165, 0.835, 0.9015], ["Cu", "3a", 0, 0, 0.6325]], "relaxed_in": "r²SCAN", "starting_structure": "a calculated one from the Alexandria database"}, "values": {"filled_shells": {"Sc 3d": {"electrons_per_atom": 2.0, "centre_eV": -2.33, "lower_mark_eV": -4.6, "upper_mark_eV": -0.5}, "Co 3d": {"electrons_per_atom": 7.8, "centre_eV": -2.68, "lower_mark_eV": -4.4, "upper_mark_eV": -1.0}, "Cu 3d": {"electrons_per_atom": 9.7, "centre_eV": -2.85, "lower_mark_eV": -3.9, "upper_mark_eV": -1.8}}, "states_at_the_fermi_level_per_eV_per_atom": 0.9, "mean_states_per_eV_per_atom_in_ranges_from_the_fermi_level": {"−1.5 to 0 eV": 0.83, "−0.3 to 0 eV": 0.75, "0 to 0.3 eV": 0.94, "0 to 1.5 eV": 0.98}, "shares_at_the_fermi_level_percent": {"Co 3d": 75, "Sc 3d": 12, "Cu 3d": 1, "the rest": 12}, "states_at_the_fermi_level_per_eV_per_atom_of_its_element": {"Sc 3d": 0.42, "Co 3d": 1.02, "Cu 3d": 0.11}}, "ground_state": {"method": "r²SCAN", "program": "our DFT code", "energy_above_hull_meV_per_atom": 27, "magnetic_order": "ferromagnetic"}, "notes_on_the_results": {"notes": ["Within 1.5 eV of the Fermi level the density of states, per eV and atom and averaged over about 0.1 eV, is highest (1.32) at +0.70 eV. Within 1.5 eV of the Fermi level it is lowest (0.62) at −0.30 eV."]}, "run_times": {"this_property": ["Our DFT code, r²SCAN single point with density of states (12 atoms, 9×9×9 k-mesh, 16×16×16 k-mesh for the density of states, spin-polarised): 3.2 min on 16 vCPUs (AMD EPYC)."]}}